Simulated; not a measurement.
{"formula": "Ga5As2PS3", "space_group": "Pmm2", "property": "piezoelectric response", "method": {"name": "r²SCAN, from the Berry phases and stresses of strained cells, the Born charges and the vibrations at Γ, at 0 K", "program": "dft", "known_error": "In our tests of r²SCAN on three crystals like wurtzite, d₃₃ was 2 to 20% from the measured one, and a soft crystal's coefficients, or those whose electrons' and atoms' parts largely cancel, can be much further off."}, "notes": ["The coefficients are the independent ones of one domain, in Voigt's notation, with x along a and y in the plane of a and b. e is for a held strain, and d for a free crystal. Both change sign in the inverted crystal.", "The remaining notes are on the crystal's structure and ground state.", "The gap in r²SCAN is typically 20 to 30% too narrow, by our tests."], "caution": "Some of these results are doubtful; see the notes after them.", "values": {"largest_longitudinal_e_C_per_m2": 0.28, "largest_longitudinal_d_pC_per_N": 2.9, "largest_shear_d_pC_per_N": 6.3, "size_of_hydrostatic_d_pC_per_N": 0.5, "largest_longitudinal_g_mV_m_per_N": 27.8, "largest_thickness_coupling_k2_percent": 0.6, "largest_shear_thickness_coupling_k2_percent": 1.6, "largest_clamped_film_e31f_C_per_m2": 0.23, "largest_harvesting_figure_GPa": 0.52, "e_C_per_m2": {"e15": -0.28, "e24": -0.15, "e31": -0.17, "e32": 0.05, "e33": 0.01}, "d_pC_per_N": {"d15": -6.3, "d24": -4.9, "d31": -1.5, "d32": 0.4, "d33": 0.5}, "elastic_constants_GPa": {"C11": 129, "C12": 11.5, "C13": 34.3, "C22": 116, "C23": 32.2, "C33": 81.3, "C44": 30.5, "C55": 45.2, "C66": 15.9}}, "structure": {"cell": {"a": 3.853, "b": 11.556, "c": 5.521}, "sites": [["Ga", "1a", 0, 0, 0], ["Ga", "2g", 0, 0.3448, 0.0127], ["Ga", "2h", 0.5, 0.1686, 0.4881], ["As", "2g", 0, 0.174, 0.7508], ["P", "1c", 0.5, 0, 0.2465], ["S", "1b", 0, 0.5, 0.7801], ["S", "2h", 0.5, 0.3373, 0.2628]], "relaxed_in": "r²SCAN", "starting_structure": "a calculated one, made by putting other elements into a structure from the Materials Project or the Crystallography Open Database and relaxing it with the learned potential PET-OMat"}, "ground_state": {"method": "r²SCAN", "program": "dft", "energy_above_hull_meV_per_atom": 17, "magnetic_order": "none"}, "notes_on_the_results": {"notes": ["The longitudinal e is largest in size along (x, y, z) = (0.82, 0.00, 0.57), at −0.28 C/m². Of that, −0.80 comes from the electrons with the atoms held, and +0.52 from the atoms' shifts.", "A plate's most nearly longitudinal thickness vibration has a coupling k² of up to 0.6%, with the plate's normal along (x, y, z) = (0.77, 0.00, 0.63). Along it, the static permittivity with the cell held is 11.4, and the stiffness against stretching is 119 GPa. A shear thickness vibration's k² is up to 1.6%, with the normal along a. Its motion is along (x, y, z) = (0.00, 0.00, 1.00), with an e of 0.28 C/m² in size and a stiffness at zero field of 45.2 GPa. The static permittivity along that normal is 12.3.", "In a film that its substrate holds in the plane, the transverse coefficient e₃₁,f, which is the charge on its faces for a stretch in the plane, is up to 0.23 C/m² in size, with the film's normal along (x, y, z) = (0.80, 0.00, 0.59). With that normal, e₃₁,f is +0.23 C/m² for a stretch along (x, y, z) = (−0.59, 0.00, 0.80), against +0.08 for one across that. Of the +0.23, +0.56 comes from the electrons with the atoms held, and −0.33 from the atoms' shifts, to which the vibration at 268 cm⁻¹ (79% S and 19% Ga, by kinetic energy) gives −0.25. The harvesting figure e₃₁,f²/ε is up to 0.52 GPa, with the normal along (x, y, z) = (0.80, 0.00, 0.61), where the film's relative permittivity is 11.6.", "In size, the largest longitudinal d is 2.9 pC/N, along (x, y, z) = (0.83, 0.00, 0.56). The largest voltage coefficient g of a plate with electrodes on its faces, which is d over the free crystal's permittivity, both along its normal, is 27.8 mV m/N, along (x, y, z) = (0.81, 0.00, 0.58). The largest shear coefficient of any cut is 6.3 pC/N in size, with the field along a, and the shear in a plane that contains the field. The hydrostatic coefficient, which is the polarisation that an equal pressure on all sides gives, is 0.5 pC/N in size. For a field along the polar axis, in whichever sense gives the larger result, the least of the three principal strain coefficients is −0.5 pC/N. That is no further from zero than its error of 0.8 pC/N, so its sign isn't settled.", "The electrons' and the atoms' parts largely cancel, so e and the figures that follow from it are rough."]}, "run_times": {"this_property": ["r²SCAN DFPT Γ-point phonons, permittivity and Born charges with their ground state (11 atoms, 64 k-points, 512-point k-mesh for the density and further k-points of its own for the field's response): 95 s on 16 vCPUs (AMD EPYC).", "r²SCAN single point with Berry-phase polarisation, 7 runs (11 atoms, 162 k-points): 25 to 31 s each on 4 vCPUs (AMD EPYC), summing to 3.2 min.", "Together these used 38 vCPU-minutes."]}}